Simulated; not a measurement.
{"formula": "Fe2CrO4", "space_group": "P4_1", "property": "magnetic ground state among collinear orders", "method": {"name": "r²SCAN+U (U = 2.5 eV on Fe and 1 eV on Cr)", "program": "dft", "known_error": "On oxides and halides with a U in our tests, it told rightly whether a magnet has a net moment or is an antiferromagnet in 158 of 184, missed measured ordered moments by 0.3 μB on average, and gave an order to 10 of 11 that really have none. Its competing phases and elements may have used any of our builds. Put on one zero, their energies agreed within 0.13 meV per atom in nine of ten, but about one magnetic run in fifty ended in another state."}, "notes": ["The moments are spins alone, and a site's is that within a sphere whose radius is about 0.4 of its atom's shortest bond.", "A label such as Fe1 counts that element's sites, in the structure's order.", "In our tests on oxides, the gap in r²SCAN with a U missed measured ones by 0.5 eV on average, and was about as often too wide as too narrow.", "With a U, an order of the d orbitals can distort a crystal far more than it really does."], "caution": "Some of these results are doubtful; see the notes after them.", "structure": {"cell": {"a": 5.94, "c": 8.389}, "sites": [["Fe", "4a", 0.0019, 0.242, 0], ["Fe", "4a", 0.2544, 0.2585, 0.3772], ["Cr", "4a", 0.247, 0.4999, 0.7529], ["O", "4a", 0.0079, 0.2697, 0.7482], ["O", "4a", 0.0179, 0.7423, 0.7586], ["O", "4a", 0.2563, 0.5196, 0.5143], ["O", "4a", 0.2673, 0.4894, 0.9889]], "relaxed_in": "r²SCAN+U (U = 2.5 eV on Fe and 1 eV on Cr)", "starting_structure": "a calculated one from the Open Quantum Materials Database"}, "values": {"magnetic_order": "ferrimagnetic", "kind_of_order_is_decided_in_this_method": true, "net_moment_μB_per_formula_unit": 2.0, "magnetisation_T": 0.32, "site_moments_μB": {"Fe1": 3.36, "Fe2": -3.73, "Cr": 2.36, "O2": -0.06, "O1": -0.09, "O3": -0.07, "O4": -0.09}, "list_of_orders": [{"order": "the ground state's order (spins opposed in none of the Fe1–Fe1 pairs at 2.94 Å, none of the Cr–Fe1 pairs at 2.98 Å, none of the Cr–Cr pairs at 2.99 Å and all of the Cr–Fe2 pairs at 3.47 Å)", "energy_meV_per_magnetic_atom": -133}, {"order": "spins opposed in none of the Fe1–Fe1 pairs at 2.94 Å, half of the Cr–Fe1 pairs at 2.98 Å, all of the Cr–Cr pairs at 2.99 Å and half of the Cr–Fe2 pairs at 3.47 Å", "energy_meV_per_magnetic_atom": -106}, {"order": "spins opposed in none of the Fe1–Fe1 pairs at 2.94 Å, half of the Cr–Fe1 pairs at 2.98 Å, half of the Cr–Cr pairs at 2.99 Å and half of the Cr–Fe2 pairs at 3.47 Å", "energy_meV_per_magnetic_atom": -105}, {"order": "spins opposed in all of the Fe1–Fe1 pairs at 2.94 Å, half of the Cr–Fe1 pairs at 2.98 Å, none of the Cr–Cr pairs at 2.99 Å and all of the Cr–Fe2 pairs at 3.47 Å", "energy_meV_per_magnetic_atom": -98}, {"order": "Cr opposed to Fe (spins opposed in none of the Fe1–Fe1 pairs at 2.94 Å, all of the Cr–Fe1 pairs at 2.98 Å, none of the Cr–Cr pairs at 2.99 Å and all of the Cr–Fe2 pairs at 3.47 Å)", "energy_meV_per_magnetic_atom": -69}, {"order": "parallel spins", "energy_meV_per_magnetic_atom": 0}]}, "measured": ["Measured on CrFe2O4 (spinel, Fd-3m): saturation moment per atom 0.29 μB (approximate).", "Measured on Fe2CrO4 (spinel, Fd-3m): saturation moment per atom 0.343 μB (4 K).", "Measured on CrFe2O4 (spinel, Fd-3m): saturation moment per atom 0.292 μB (10 K)."], "ground_state": {"method": "r²SCAN+U", "program": "dft", "energy_above_hull_meV_per_atom": 4}, "notes_on_the_results": {"notes": ["By their coarse meshes of k-points, the list's energies can be several meV off.", "The crystal's structure is within 0.1 Å of space group P4_122.", "The crystal's relaxation began in space group P4_122 with 28 atoms in the primitive cell, and didn't keep that symmetry.", "Spins are parallel out to 3.01 Å, and opposed in all of the Cr–Fe2 pairs at 3.46 Å and in all of the Fe1–Fe2 pairs at 3.49 Å.", "This is the lowest state found from 75 collinear starts. The list's distances and energies, per Fe or Cr atom, are from rougher runs with fewer k-points, on the structure relaxed from parallel spins. With the two compared states relaxed and with the full k-points, this state lies 139 meV per Fe or Cr atom below parallel spins. The list leaves out further states, from −102 up.", "The electrons with a U may settle in several states, and this is the lowest that a search found in this cell. The orbitals with a U have less symmetry than the starting structure, and the atoms were free to follow."]}}